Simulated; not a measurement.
{"film": "amorphous InGaZnO₄ (cooled at 270 K/ps)", "defect": "an oxygen vacancy", "method": "Plane-wave PAW DFT in VASP 6.6.1, with the potentials In_d, Ga_d_GW, Zn, O and H, at 450 eV, in a periodic amorphous cell of about 72 metal atoms, made self-consistent at the one k-point (¼, ¼, ¼). Each run begins with a rough one in PBEsol, which in a charged cell gives a BRMIX warning, as it starts from neutral atoms. Every run is a single point at a structure that r²SCAN relaxed in our DFT code, in a cell that a learned potential had quenched. A defect's structure is a minimum from a search about one site. It needn't be the lowest there, nor its charge the stable one. The cell has one defect for about 100 O, and a uniform background cancels any charge. Its O are matched to the perfect film's by the least movement, which also names any vacant site, and a distance from the defect is from the nearest of that site and its H. r²SCAN and LAK are meta-GGAs, and HSE06 is a screened hybrid. A shift is a core electron's binding energy, as XPS sees it, less its element's mean in the perfect cell. An initial-state shift has no hole, and is that of the depth of r²SCAN's 1s level, for the metals too. A shift with the hole comes from the cost in total energy of taking an electron from one atom's O 1s, In 3d, Ga 2p or Zn 2p shell and out of the cell, while the valence electrons relax, without spin, and the atoms and the other core electrons are held. That cost less the 1s level's depth is set against its mean over eight O, or two atoms of that metal, drawn at random from the perfect cell, and the difference is added to the initial-state shift. A defect's cell is aligned with the perfect one on the levels of the half of the atoms that lie furthest from the defect. The atoms described are any hydroxyl's O, the nearest metal to any H on metal and, where electrons are trapped, the nearby metal or pair of metals whose spheres gain most s electrons in r²SCAN. Beside an H, those must also match the metals that hold the electrons in our DFT code. If that leaves no O or no metal, the most changed one is added, which is that within 4 Å whose 1s level the defect moves most, up or down. In, Ga and Zn count as bonded to O within 2.65, 2.35 and 2.5 Å, and to H within 2.45, 2.2 and 2.25, and H to O within 1.3.", "film's_making": "The film is modelled by 8 cubic, periodic and stoichiometric cells of 168 atoms, with no surface and no hydrogen of their own. A learned potential cooled each from a melt, at 270 K/ps from 1,900 to 700 K, at no pressure. r²SCAN relaxed the cells to zero pressure, though a cube keeps a shear stress of about 1 GPa, and aged them: it put a vacancy (neutral, and +2) or a proton at each O, or a hydride beside each metal atom, relaxed, undid that and relaxed again, and kept any form that was over 0.04 eV lower with no O–O or metal–metal bond. A wider search can still find lower ones. A sputtered or ALD film isn't made so, and its structure may differ.", "known_errors": "An initial-state shift can have the wrong sign beside a defect: in our first 450 or so defects, r²SCAN's hole added 0.4 to 1.0 eV at a hydroxyl, and took 0.3 to 1.0 eV from a metal with trapped electrons, 0.2 ± 0.1 from a hydride's metal and 0.1 ± 0.2 from an O beside a vacancy. Beside a charged defect that was alone, with no free carriers, the shifts would be roughly 0.2 eV higher for each positive charge and lower for each negative one, which can be 100% of them, and that isn't added. The few drawn atoms leave the zero of the shifts with a hole unsure by about 0.04 eV, or 8% of a shift of 0.5 eV. In five defects' cells, a cutoff of 600 eV or four k-points moved r²SCAN's shifts by at most 0.01 eV, or 2% of their mean size. Between gases, such shifts were within about 5% of those of PySCF with all electrons, though each metal had only two or three gases. No larger cell was tried, and no second code has repeated a film.", "lab_check": "Against hydroxyls' measured O 1s shifts in eight crystalline hydroxides and oxyhydroxides, r²SCAN's were 14% (0.16 eV) off on average, mostly too small, which passes our bar of 25%. LAK's and HSE06's were 12% off. In amorphous InGaZnO₄, ZnGa₂O₄ and ZnAl₂O₄, seven separations of O 1s from a metal's line, less the same in that metal's own oxide, were 92% (0.23 eV) off in r²SCAN, which misses that bar, though the sources themselves scatter by 0.1 to 0.3 eV. The shifts of metal–metal bonds in GaSe and InSe had the right sign and were 33% too small, but are too few for a test. No shift at a vacancy or a hydride was checked.", "series": "XPS shifts: oxygen vacancies in amorphous InGaZnO₄ (cooled at 270 K/ps)", "cell": {"name": "cell 3, site 167", "atoms_with_no_defect": "In24 Ga24 Zn24 O96", "side_Å": 13.01, "film's_density_g/cm³": 5.75}, "charge": "0", "metals_about_the_vacant_site_in_the_perfect_film": "In2Zn2", "atoms_within_4_Å_of_the_defect_or_described_below,_by_their_numbers_in_this_cell,_xyz_in_Å": "the vacant site: 0.00 0.00 0.00; Zn 65: 1.45 0.29 0.18; Zn 67: -1.01 1.10 1.14; In 7: -0.58 -1.76 0.33; In 20: -0.93 0.53 -2.14; O 112: -1.77 1.85 -0.67; O 139: -2.15 -1.16 -1.19; O 148: -2.33 -0.42 1.53; O 122: 0.37 2.74 0.70; O 155: 0.71 -0.57 -2.84; O 150: 2.43 -0.06 1.84; O 77: 2.95 -0.87 -0.56; O 162: 0.43 2.17 -2.23; O 136: 0.67 -2.92 -1.23; O 157: 0.94 -2.78 1.45; Ga 26: -0.25 3.32 -0.99; O 119: 2.88 1.90 -0.51; Ga 31: -3.45 -0.81 0.12; In 5: 2.30 -1.71 -2.34; O 123: -1.35 2.13 2.81; O 118: -1.76 -3.46 0.60; Ga 34: 1.96 0.63 3.43", "atoms": [{"line": "O 1s of atom 139", "is": "the most changed O within 4 Å", "neighbours_(and_how_many_O_each_metal_has)": "Ga at 1.88 Å (4 O), In at 2.18 Å (6 O), In at 2.26 Å (5 O), In at 2.29 Å (5 O)", "from_the_defect_Å": 2.72, "in_the_perfect_film": "Ga at 1.87 Å (4 O), In at 2.14 Å (6 O), In at 2.25 Å (6 O), In at 2.33 Å (6 O)", "moved_from_there_Å": 0.12, "initial-state_shift_in_r²SCAN_eV": 0.25, "of_which_the_change_from_the_perfect_film_eV": 0.23, "shift_with_the_hole_eV": {"r²SCAN": 0.08, "LAK": 0.07, "HSE06": 0.06}}, {"line": "In 3d of atom 7", "is": "a metal with a share of the trapped electrons", "neighbours": "O at 2.08, 2.14, 2.26, 2.31 and 2.51 Å; nearest metal Zn at 2.89 Å", "from_the_defect_Å": 1.88, "in_the_perfect_film": "O at 2.02, 2.08, 2.13, 2.25, 2.31 and 2.45 Å; nearest metal Ga at 2.99 Å", "moved_from_there_Å": 0.23, "s_electrons_gained_in_r²SCAN": 0.06, "initial-state_shift_in_r²SCAN_eV": 0.07, "of_which_the_change_from_the_perfect_film_eV": 0.44, "shift_with_the_hole_eV": {"r²SCAN": -0.45, "LAK": -0.46, "HSE06": -0.54}}, {"line": "Zn 2p of atom 65", "is": "a metal with a share of the trapped electrons", "neighbours": "O at 1.96, 2.03 and 2.26 Å; nearest metal Zn at 2.76 Å", "from_the_defect_Å": 1.49, "in_the_perfect_film": "O at 1.87, 1.96, 2.00 and 2.01 Å; nearest metal In at 3.08 Å", "moved_from_there_Å": 0.41, "s_electrons_gained_in_r²SCAN": 0.05, "initial-state_shift_in_r²SCAN_eV": 0.93, "of_which_the_change_from_the_perfect_film_eV": 0.93, "shift_with_the_hole_eV": {"r²SCAN": 0.22, "LAK": 0.2, "HSE06": 0.18}}], "other_atoms_within_4_Å": {"columns": "the atom (and its neighbours), its distance from the defect in Å, its initial-state shift in r²SCAN, and the change in that from the perfect film, in eV", "rows": ["Zn 67 (4 O, was 5 O) 1.88 0.64 0.58", "In 20 (5 O, was 6 O) 2.39 0.14 0.38", "O 112 (InGa2Zn) 2.65 0.31 0.22", "O 148 (InGaZn2) 2.82 0.20 0.14", "O 122 (In2GaZn) 2.85 0.22 0.15", "O 155 (In3) 2.98 -0.47 0.13", "O 150 (InGaZn) 3.05 -0.21 -0.04", "O 77 (In3Zn) 3.13 0.13 -0.04", "O 162 (In2Ga) 3.14 -0.68 0.13", "O 136 (In2GaZn) 3.24 -0.08 0.03", "O 157 (InGa2) 3.27 -0.30 -0.07", "Ga 26 (5 O) 3.47 -0.14 0.13", "O 119 (In3Zn) 3.49 0.45 -0.20", "Ga 31 (4 O) 3.55 -0.01 0.13", "In 5 (5 O) 3.70 0.01 -0.01", "O 123 (InZn3) 3.78 -0.10 -0.23", "O 118 (InGaZn) 3.92 -0.85 -0.08", "Ga 34 (4 O) 4.00 0.03 -0.24"]}, "initial-state_shifts_in_r²SCAN_of_the_cell's_95_O": {"mean_change_from_the_perfect_film_of_the_13_within_4_Å_eV": 0.03, "greatest_eV": {"here": 0.97, "at_the_same_sites_in_the_perfect_film": 1.0}, "number_over_+0.8_eV": {"here": 5, "at_the_same_sites_in_the_perfect_film": 6}}, "mean_seconds_for_one_hole_on_16_vCPUs,_with_the_last_two_starting_from_r²SCAN's_orbitals": {"the start in PBEsol": 198, "r²SCAN": 324, "LAK": 455, "HSE06": 2407}, "run_times": ["r²SCAN ground state, with core levels and field gradients, in VASP, 2 runs (167 to 168 atoms): 493 to 626 s each on 16 vCPUs (AMD EPYC).", "single points with a core hole in r²SCAN, then LAK, then HSE06, in VASP, 3 runs (167 atoms): 2,845 to 3,731 s each on 16 vCPUs (AMD EPYC).", "LAK ground state, with core levels and field gradients, in VASP (167 atoms): 1,013 s on 16 vCPUs (Intel Xeon).", "HSE06 ground state, with core levels and field gradients, in VASP (167 atoms): 2,906 s on 16 vCPUs (Intel Xeon)."]}